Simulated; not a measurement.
{"formula": "MgV4O8", "space_group": "C2", "property": "surface energy and band edges", "of": {"face": "(1 1 0)", "terminations": ["Mg, with 3 O at 0.68 Å beneath it as cut", "V, with 4 O at 1.33 Å beneath it as cut"]}, "method": {"name": "r²SCAN+U (U = 1 eV on V) on a slab", "program": "dft"}, "notes": ["The cut breaks 10.0 V–O (1.98 to 2.03 Å) and 3.3 Mg–O (1.99 Å) bonds per nm², for the two new faces together.", "The slab's two sides differ, so its energy and stress are their means, and any pair of numbers is in the order of the terminations.", "In the slab, the orbitals that have a U started from the crystal's own filling. The free atoms were slightly shaken. The outer ions' other fillings weren't searched, and one may lie lower.", "The slab is bare and stoichiometric. A learned potential (PET-OMat) chose its cut and starting positions, from which r²SCAN+U relaxed it, with its middle held.", "The remaining notes are on the crystal's structure and ground state.", "The crystal's structure is within 0.1 Å of space group Imm2.", "In our tests on oxides, the gap in r²SCAN with a U missed measured ones by 0.5 eV on average, and was about as often too wide as too narrow.", "r²SCAN+U can choose the wrong magnetic order, or give one to a crystal that really has none.", "With a U, an order of the d orbitals can distort a crystal far more than it really does."], "caution": "Some of these results are doubtful; see the notes after them.", "structure": {"cell": {"a": 8.502, "b": 7.995, "c": 5.974, "beta": 134.23}, "sites": [["Mg", "2a", 0, 0, 0], ["V", "4c", 0.0001, 0.6096, 0.7513], ["V", "4c", 0.2424, 0.8826, 0.7447], ["O", "4c", 0.0023, 0.8635, 0.7278], ["O", "4c", 0.0034, 0.3893, 0.2258], ["O", "4c", 0.2076, 0.6189, 0.2069], ["O", "4c", 0.222, 0.631, 0.7202]], "relaxed_in": "r²SCAN+U (U = 1 eV on V)", "starting_structure": "a calculated one from the Materials Project", "slab": {"atoms": 78, "thickness_A": 14.5, "surface_cell": {"a": 5.84, "b": 10.29, "gamma": 91.3}}}, "values": {"mean_surface_energy_J_per_m2": null, "ionisation_energy_eV": null, "electron_affinity_eV": null}, "ground_state": {"method": "r²SCAN+U", "program": "dft", "energy_above_hull_meV_per_atom": 83, "magnetic_order": "antiferromagnetic"}, "notes_on_the_results": {"notes": ["The slab, or the cell that it's set against, may not have kept the crystal's state of spins and orbitals. So its figures are unreliable, and none is given as a value.", "The remaining notes are on the crystal's structure and ground state.", "The crystal's relaxation began in space group Imm2 with 13 atoms in the primitive cell, and didn't keep that symmetry.", "Another structure of this formula, one from the Materials Project in space group C2/m, lies 16 meV per atom below the crystal."], "on_the_method": {"known_error": "None applies, since it gives no value."}}, "run_times": {"this_property": ["The learned potential PET-OMat, first guess at the structure, which DFT may not use (26 atoms): 16 s on 4 vCPUs (AMD EPYC).", "The learned potential PET-OMat, screening and relaxations of candidate slabs, 5 runs: from 92 s (at most 96 atoms, 1 face) to 8.4 min (at most 200 atoms, 7 faces) on 16 vCPUs, summing to 18 min.", "r²SCAN+U relaxation in a fixed cell, 7 runs (spin-polarised): from 2.1 min (26 atoms, 120 k-points, 7 steps) to 15 min (78 atoms, 12 k-points, cell with vacuum, 11 steps) on 16 vCPUs (AMD EPYC), summing to 43 min.", "r²SCAN+U single point, 10 runs (spin-polarised): from 19 s (26 atoms, 100 k-points) to 23 min (130 atoms, 15 k-points, cell with vacuum) on 16 vCPUs (AMD EPYC), summing to 47 min.", "r²SCAN+U single point with band energies, 2 runs (spin-polarised): 19 s (26 atoms, 75 k-points, bands at 1 k-point) and 4.6 min (78 atoms, 25 k-points, bands at 38 k-points, cell with vacuum) on 16 vCPUs (AMD EPYC).", "r²SCAN+U single point with band energies (26 atoms, 30 k-points, bands at 1 k-point, spin-polarised): 24 s on 4 vCPUs (AMD EPYC).", "HSE06 single point with band energies (26 atoms, 30 k-points, bands at 3 k-points, spin-polarised): 88 s on 16 vCPUs (AMD EPYC).", "HSE06 single point (52 atoms, 9 k-points, spin-polarised, cell with vacuum): 2.8 h on 16 vCPUs (AMD EPYC).", "Together these used 76 vCPU-hours.", "These runs were for 3 cuts of its faces together."]}}